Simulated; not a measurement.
{"formula": "C7H18Br2N4OPdS", "space_group": "P-1", "property": "refractive index and optical absorption", "method": {"name": "r²SCAN+rVV10 by independent particles, moved to HSE06's gap, without excitons, local fields, phonons or spin–orbit coupling", "program": "dft", "known_error": "In our tests on three crystals of molecules or rare-gas atoms the refractive index was 6 to 9% too high, partly because their relaxed cells are denser than the measured ones."}, "notes": ["If this gap lies between the filled and the empty d levels of Pd, excitations within that shell can absorb light far below it.", "The onsets rest on HSE06's gap, which is too narrow in such crystals, and leave out excitons, which lower a real edge and so take back much of that error, or reverse it. In our two tests, that gap lay 0.3 and 0.4 eV above the measured edge of absorption.", "Coordinates of k are in the reciprocal axes of the conventional cell.", "The remaining notes are on the crystal's structure and ground state.", "In a crystal of molecules, the gap in r²SCAN+rVV10 was typically 35 to 45% narrower than by G₀W₀ in our tests."], "structure": {"cell": {"a": 7.435, "b": 8.897, "c": 10.456, "alpha": 81.99, "beta": 88.1, "gamma": 81.28}, "sites": [["N", "2i", 0.0403, 0.2329, 0.4091], ["N", "2i", 0.1182, 0.39, 0.6943], ["N", "2i", 0.1326, 0.3069, 0.4901], ["N", "2i", 0.2062, 0.8841, 0.6168], ["H", "2i", 0.0181, 0.962, 0.7566], ["H", "2i", 0.0388, 0.3909, 0.7754], ["H", "2i", 0.0729, 0.257, 0.3114], ["H", "2i", 0.1354, 0.1353, 0.9641], ["H", "2i", 0.1719, 0.7958, 0.8134], ["H", "2i", 0.2493, 0.9777, 0.7816], ["H", "2i", 0.2497, 0.5413, 0.7725], ["H", "2i", 0.3019, 0.0735, 0.0888], ["H", "2i", 0.2798, 0.4525, 0.3654], ["H", "2i", 0.2842, 0.5482, 0.6036], ["H", "2i", 0.3137, 0.9301, 0.5741], ["H", "2i", 0.3699, 0.1525, 0.9296], ["H", "2i", 0.3664, 0.2513, 0.3848], ["H", "2i", 0.3948, 0.3577, 0.5096], ["H", "2i", 0.4008, 0.3925, 0.7111], ["H", "2i", 0.4379, 0.4471, 0.1559], ["H", "2i", 0.4677, 0.2398, 0.1872], ["H", "2i", 0.4566, 0.6659, 0.9631], ["Pd", "2i", 0.1639, 0.7862, 0.3621], ["C", "2i", 0.055, 0.3184, 0.6063], ["C", "2i", 0.109, 0.8201, 0.5417], ["C", "2i", 0.1589, 0.9052, 0.75], ["C", "2i", 0.262, 0.1559, 0.0034], ["C", "2i", 0.2737, 0.4721, 0.6939], ["C", "2i", 0.3039, 0.3469, 0.4338], ["C", "2i", 0.4419, 0.3409, 0.1145], ["O", "2i", 0.0883, 0.3457, 0.1586], ["S", "2i", 0.2225, 0.3466, 0.0466], ["Br", "2i", 0.2086, 0.7355, 0.132], ["Br", "2i", 0.4317, 0.9295, 0.3376]], "relaxed_in": "r²SCAN+rVV10", "starting_structure": "a measured one from the Crystallography Open Database"}, "values": {"refractive_index_at_long_wavelengths": 1.8, "electronic_permittivity": 3.24, "refractive_index_at_589_nm": 1.84, "refractive_index_at_589_nm_by_polarisation": {"at 42° from b": 1.67, "at 38° from a": 1.9, "at 38° from c": 1.94}, "birefringence_at_long_wavelengths": 0.242, "birefringence_at_589_nm": 0.276, "abbe_number": 26, "onset_of_direct_absorption_at_1_per_μm_eV": 4.18, "onset_above_band_gap_eV": 0.02, "onset_of_direct_absorption_at_10_per_μm_eV": 4.35, "direct_absorption_at_589_nm_per_μm": 0, "efficiency_of_an_ideal_solar_cell_0.5_μm_thick_by_direct_absorption_percent": 0.0}, "ground_state": {"method": "r²SCAN+rVV10", "program": "dft", "energy_above_hull_meV_per_atom": 240, "magnetic_order": "none"}, "notes_on_the_results": {"notes": ["Every transition is moved up by 0.99 eV, which makes the least direct gap 4.18 eV, as in HSE06. The band gap in HSE06 is 4.16 eV, and without phonons nothing is absorbed between the two.", "The transition across r²SCAN+rVV10's least direct gap, at the zone-boundary point k = (0.5, 0, 0), is weak: its Kane energy 2|p|²/m is 0.22 eV, as a mean over polarisations. The first transition at that point whose mean Kane energy is 1 eV or more lies 1.73 eV higher.", "Some polarisation reaches 1 per μm at 4.18 eV, and at 4.62 eV all of them do, a spread of 0.44 eV. The first polarisation lies at 38° from b and the last at 35° from b, 71° apart.", "Up to 11 eV, the mean ε₂, smoothed by 0.1 eV, has peaks of 2.6 at 5.0 eV and 3.6 at 6.2 eV."]}, "run_times": {"this_property": ["HSE06 single point with band energies (68 atoms, 12 k-points, bands at 7 k-points): 92 s on 32 vCPUs (Intel Xeon).", "r²SCAN+rVV10 single point with independent-particle optics (68 atoms, 36 k-points, 284 bands, k·p interpolation between the k-points): 97 s on 16 vCPUs (Intel Xeon).", "r²SCAN+rVV10 single point with independent-particle optics (68 atoms, 36 k-points, 1 k-point for the optics, 105 empty bands): 33 s on 16 vCPUs (AMD EPYC).", "Together these used 84 vCPU-minutes."]}}